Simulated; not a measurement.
{"formula": "Y3Pt5Cu2", "space_group": "P4/mbm", "property": "electric field gradients and quadrupole couplings", "method": {"name": "r²SCAN", "program": "dft", "known_error": "These runs use's own PAW data, which differ from the ground state's."}, "notes": ["The gradients are for atoms at rest. Vzz is the tensor's principal value of largest size. A coupling is the size of eQVzz/h, for the isotope's tabulated quadrupole moment Q (Stone, IAEA, INDC(NDS)-0833, 2021). A site's number counts its element's sites in the structure's order.", "Spin–orbit coupling is left out, which can move the gradients at and beside Pt. In our tests it moved some heavy elements' by next to nothing, and Bi's in Bi₂Se₃ by over half."], "caution": "Some of these results are doubtful; see the notes after them.", "structure": {"cell": {"a": 9.548, "c": 3.927}, "sites": [["Y", "2a", 0, 0, 0], ["Y", "4g", 0.1754, 0.6754, 0], ["Pt", "2c", 0, 0.5, 0.5], ["Pt", "8j", 0.0719, 0.215, 0.5], ["Cu", "4g", 0.3814, 0.8814, 0]], "relaxed_in": "r²SCAN", "starting_structure": "a calculated one from the Alexandria database"}, "values": {"sites": {"Y1": {"Vzz_1e21_V_per_m2": -8.12, "asymmetry": 0.0}, "Y2": {"Vzz_1e21_V_per_m2": -4.43, "asymmetry": 0.68}, "Pt1": {"Vzz_1e21_V_per_m2": -19.0, "asymmetry": 0.53, "Vzz_axis": "at right angles to c"}, "Pt2": {"Vzz_1e21_V_per_m2": 15.5, "asymmetry": 0.65, "Vzz_axis": "along c"}, "Cu": {"Vzz_1e21_V_per_m2": -4.71, "asymmetry": 0.18, "isotope": "63Cu", "quadrupole_coupling_size_MHz": 25.1, "highest_NQR_line_MHz": 12.6}}}, "ground_state": {"method": "r²SCAN", "program": "dft", "energy_above_hull_meV_per_atom": 24, "magnetic_order": "none"}, "notes_on_the_results": {"notes": ["By Löwdin's projections in the DFT code, Pt1's d orbitals hold 9.08 electrons, and dxy + dx²−y² − (dxz + dyz)/2 − dz² is +0.08, with z along the axis of Vzz; Pt2's d orbitals hold 9.07 electrons, and dxy + dx²−y² − (dxz + dyz)/2 − dz² is −0.03, with z along the axis of Vzz. These counts move charge from anions to cations, so they compare only between sites with like neighbours, and to about 0.03 electron. A positive imbalance makes Vzz more positive, but uneven p orbitals, which aren't counted, often outweigh it.", "The gradient at Pt1 and Pt2 is what is left of large parts that cancel.", "At Y1, Y2 and Cu, a coarser mesh of k-points may change the gradient by up to a quarter, or by 0.04 × 10²¹ V/m² where it is small.", "We haven't compared a gradient at Pt1 and Pt2 with measurement, so the known error doesn't cover it."]}, "run_times": {"this_property": ["r²SCAN single point with electric field gradients (20 atoms, 512 k-points): 3.6 min on 4 vCPUs (Intel Xeon).", "r²SCAN single point with electric field gradients on a coarser k-mesh as a check (20 atoms, 252 k-points): 54 s on 4 vCPUs (Intel Xeon).", "r²SCAN single point (20 atoms, 252 k-points): 29 s on 16 vCPUs (AMD EPYC).", "Together these used 26 vCPU-minutes."]}}